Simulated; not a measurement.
{"material": "amorphous SiO₂/largely crystalline HfO₂ with an oxide layer of 50% Sc and 50% Y", "family": "dipole layers between amorphous silica and largely crystalline hafnia", "design": {"dopant": "Y", "codopant": "Sc", "share": 50}, "added_cations_1e14_per_cm2": {"Sc": 3.63, "Y": 3.63}, "method": "Learned potentials made this structure. NEP89 quenched the two films, and PET-MAD relaxed them, and then, with every mass set to 25 u, melted the middle of the stack at 5000 K, held it at 3200 K for 4.5 ps, cooled it to 1400 K in 9 ps and then to 100 K, and relaxed it. r²SCAN at 500 eV (PAW, Γ point, dipole correction) then relaxed it for up to 12 steps, towards 0.12 eV/Å. Atoms tagged 0 stayed where the potentials put them, and those tagged 2 moved as one body. The undoped stacks' and crystalline oxides' values were calculated beforehand in the DFT code, with the same PAW files. A threshold shift is the vacuum step of a blank, which is the same stack with a layer of HfO₂, less this stack's.", "check_against_measurements": "This method missed its check: for six elements, differences between mean shifts were 0.32 V off, where 0.25 was allowed and predicting no change gives 0.44. That supports a large change's direction, and not its size. The other quantities are unchecked. Measured with Sc alone, in other stacks: −0.05 V for a whole film of its oxide, with fixed charge taken out (Adachi et al., ECS Transactions 11(4), 157, 2007). Measured with Y alone, in other stacks: −0.14 V for 0.1 nm of its oxide, and −0.22 V for 0.7 nm (Zheng et al., IEEE Transactions on Electron Devices, 2022).", "limits": "There is no silicon channel, gate metal or fixed charge, and the layer was put at the interface by hand. The potentials have no explicit long-range electrostatics. PET-MAD's energies favour large dipoles more than r²SCAN's do, so it probably exaggerates differences between layers. The slab's free faces can set its gap. The melt's height is fixed by an assumed volume for each oxide, which the added thickness mostly repeats.", "note": "This is one small glass. Its step scatters from glass to glass by 0.6 to 1.2 V, depending on the layer, so only the mean of many is a prediction. A state's shares are as the DFT code divides it among the atoms, and another division would give other shares.", "zero_of_the_shifts": "The blank only adds HfO₂ to HfO₂, which should shift nothing, yet its vacuum step lies 0.26 ± 0.05 V from that of the stack with no layer, for an unknown cause. So the zero of these shifts is unsure by about that much, and those from the blank were mostly more negative than the measured ones.", "threshold_shift_of_all_cells_V": {"mean": -0.287, "standard_error": 0.081, "cells": 128, "mean_from_the_stack_with_no_layer": -0.023}, "r2SCAN": {"vacuum_step_hafnia_less_silica_eV": 0.873, "slab_gap_eV": 3.171, "highest_filled_state_shares": {"Si": 0.0, "O": 0.95, "Hf": 0.04, "Y": 0.0, "Sc": 0.0}, "lowest_empty_state_shares": {"Si": 0.31, "O": 0.67, "Hf": 0.0, "Y": 0.0, "Sc": 0.01}, "threshold_shift_V": -2.499, "largest_force_left_eV_per_angstrom": 0.074, "dopants": {"Sc": {"effective_coordination_number": 4.4, "oxygen_bond_angstrom": 2.073, "share_of_its_oxygens_on_Si": 0.62, "share_of_its_oxygens_on_Hf": 0.38}, "Y": {"effective_coordination_number": 6.07, "oxygen_bond_angstrom": 2.29, "share_of_its_oxygens_on_Si": 0.45, "share_of_its_oxygens_on_Hf": 0.59}}, "Si_O_Si_bridges": 40, "oxygens_on_one_Si": 15, "O_O_bonds": 0}, "structure_from_the_learned_potentials": {"cell_angstrom": [10.5, 10.5, 29.0], "elements": "Si Si O O Si O O Si O Si Si Si O O O O Si Si O O O O Si O O O O O Si O Si O O O O O Si O Si O Si O O O O O O O O O Si O Si Si Si Si O Si O O O O O Si Si O O O O O O Si O O O O O O Hf O O O O O Hf O O Hf O Hf O O Hf O O O Hf Hf O Hf Hf O O Hf O O O O Hf Hf O Hf Hf Hf O O O O Hf O O O O O O O Hf O Hf Hf O O Hf O O O O Hf Hf Hf O Hf O O O Y O Sc Y O Sc Y O O O O O O Y O O O Sc Sc", "tags": "10011110111001011101001010100101101010011100011111101000111000010011101011221221211222222111112112122221121222212121111222111111212221212121112211111111111111111111", "positions_angstrom": [[9.737, 6.362, 12.671], [10.06, 7.42, 6.333], [2.42, 7.739, 7.471], [3.7, 7.918, 9.708], [8.93, 10.379, 15.0], [0.503, 3.493, 9.533], [6.523, 5.733, 10.081], [6.4, 3.985, 6.879], [5.311, 10.223, 10.449], [1.634, 4.295, 15.036], [7.274, 2.774, 11.642], [7.18, 6.887, 6.027], [9.618, 8.591, 7.385], [2.381, 5.602, 14.388], [2.889, 2.609, 8.395], [0.753, 9.483, 10.139], [10.008, 4.436, 10.388], [7.775, 4.953, 9.468], [6.654, 5.325, 5.937], [8.165, 5.988, 13.092], [2.307, 5.9, 5.676], [6.117, 7.909, 5.296], [5.268, 5.072, 10.927], [0.992, 3.598, 6.87], [4.195, 4.325, 9.988], [8.722, 7.001, 5.467], [9.864, 7.669, 11.656], [6.251, 1.048, 8.443], [8.091, 9.01, 7.75], [5.789, 5.609, 14.433], [3.432, 8.661, 8.322], [2.698, 0.547, 10.69], [9.005, 8.863, 15.536], [0.709, 1.144, 8.317], [9.262, 5.59, 9.475], [4.889, 4.062, 7.449], [7.365, 5.407, 14.569], [2.571, 5.163, 8.15], [4.986, 8.916, 5.921], [1.922, 7.404, 11.554], [1.687, 0.127, 9.412], [5.172, 0.797, 19.591], [0.806, 8.001, 5.429], [0.138, 6.085, 7.094], [6.625, 2.439, 6.298], [7.625, 2.403, 13.108], [7.25, 1.428, 10.728], [7.853, 4.067, 15.256], [8.372, 3.738, 10.609], [7.889, 6.657, 15.505], [3.519, 7.585, 11.268], [2.778, 10.134, 8.314], [0.732, 8.593, 11.558], [1.266, 2.675, 8.204], [3.678, 4.028, 8.516], [6.469, 0.862, 6.818], [4.466, 6.296, 11.643], [4.079, 10.482, 11.506], [4.452, 0.921, 12.726], [7.447, 4.266, 8.078], [7.717, 10.283, 6.762], [4.834, 8.659, 7.527], [3.55, 8.438, 5.234], [6.669, 0.258, 9.769], [1.484, 5.181, 6.924], [7.299, 7.582, 7.512], [10.369, 5.048, 11.824], [7.706, 9.573, 9.266], [10.259, 0.805, 14.88], [5.354, 0.035, 5.894], [3.884, 8.935, 12.089], [2.321, 7.546, 5.856], [1.024, 7.81, 16.256], [5.509, 2.888, 18.036], [3.781, 4.362, 23.714], [6.226, 7.856, 23.762], [5.354, 9.23, 17.811], [6.546, 6.104, 21.95], [7.663, 0.856, 22.23], [8.027, 6.126, 18.175], [3.825, 6.101, 21.754], [7.992, 0.917, 20.001], [10.452, 7.842, 19.789], [9.08, 9.604, 21.753], [7.664, 4.355, 22.236], [9.034, 7.857, 23.711], [3.78, 0.857, 23.705], [2.414, 7.853, 22.232], [6.221, 0.852, 23.755], [1.585, 4.32, 18.295], [2.53, 4.151, 16.413], [0.005, 0.932, 19.932], [9.286, 9.657, 19.618], [3.641, 7.748, 15.508], [9.028, 0.858, 23.706], [5.121, 0.913, 16.066], [1.378, 7.899, 18.3], [10.328, 6.104, 23.339], [7.952, 7.825, 20.143], [2.415, 4.356, 22.236], [5.079, 9.602, 23.334], [6.545, 2.606, 21.948], [1.3, 9.605, 21.952], [6.712, 4.414, 18.5], [1.545, 2.847, 14.287], [6.225, 4.351, 23.766], [0.004, 4.297, 19.715], [9.073, 2.61, 21.754], [5.077, 6.103, 23.342], [2.411, 0.856, 22.234], [3.824, 2.612, 21.755], [9.416, 6.073, 19.651], [7.666, 7.854, 22.236], [4.228, 2.608, 19.625], [1.296, 6.104, 21.945], [2.675, 0.678, 20.138], [0.011, 6.816, 13.996], [2.692, 7.899, 20.015], [9.316, 2.588, 19.601], [9.032, 4.362, 23.712], [3.828, 9.602, 21.749], [1.294, 2.605, 21.944], [5.479, 6.052, 17.884], [2.781, 6.171, 18.066], [2.708, 4.446, 20.027], [7.963, 4.331, 20.117], [1.443, 0.848, 18.536], [2.525, 10.097, 15.046], [10.327, 9.604, 23.341], [4.076, 6.129, 19.633], [0.976, 7.852, 23.762], [0.97, 0.856, 23.763], [5.076, 2.605, 23.341], [5.271, 7.818, 19.898], [0.975, 4.352, 23.762], [8.124, 2.882, 17.94], [3.784, 7.855, 23.704], [4.207, 9.627, 16.107], [10.326, 2.605, 23.339], [6.753, 7.803, 18.497], [5.799, 9.222, 14.806], [4.104, 9.578, 19.6], [6.55, 9.603, 21.942], [9.074, 6.106, 21.753], [2.701, 2.51, 18.366], [6.212, 0.915, 14.171], [8.046, 10.103, 13.626], [9.911, 6.636, 16.02], [9.38, 2.757, 15.984], [5.998, 3.818, 11.661], [1.887, 7.911, 14.526], [4.113, 5.737, 15.903], [0.114, 4.641, 15.619], [5.268, 4.455, 19.959], [0.215, 6.104, 17.966], [7.959, 0.911, 15.868], [0.242, 2.487, 17.835], [0.269, 9.693, 18.144], [6.63, 0.9, 17.823], [2.828, 9.695, 17.943], [7.917, 9.44, 18.162], [1.028, 9.486, 12.869], [1.541, 0.824, 13.961], [7.4, 8.28, 14.339]]}, "structure_after_r2SCAN": {"cell_angstrom": [10.5, 10.5, 29.0], "elements": "Si Si O O Si O O Si O Si Si Si O O O O Si Si O O O O Si O O O O O Si O Si O O O O O Si O Si O Si O O O O O O O O O Si O Si Si Si Si O Si O O O O O Si Si O O O O O O Si O O O O O O Hf O O O O O Hf O O Hf O Hf O O Hf O O O Hf Hf O Hf Hf O O Hf O O O O Hf Hf O Hf Hf Hf O O O O Hf O O O O O O O Hf O Hf Hf O O Hf O O O O Hf Hf Hf O Hf O O O Y O Sc Y O Sc Y O O O O O O Y O O O Sc Sc", "tags": "10011110111001011101001010100101101010011100011111101000111000010011101011221221211222222111112112122221121222212121111222111111212221212121112211111111111111111111", "positions_angstrom": [[9.932, 6.324, 12.595], [10.06, 7.42, 6.333], [2.42, 7.739, 7.471], [3.784, 7.877, 9.653], [9.299, 10.505, 14.371], [0.514, 3.491, 9.481], [6.554, 5.754, 10.065], [6.4, 3.985, 6.879], [5.326, 10.241, 10.448], [2.014, 4.242, 14.584], [7.389, 2.84, 11.593], [7.18, 6.887, 6.027], [9.618, 8.591, 7.385], [2.701, 5.59, 13.99], [2.889, 2.609, 8.395], [0.735, 9.444, 10.042], [10.048, 4.46, 10.312], [7.802, 4.99, 9.441], [6.654, 5.325, 5.937], [8.397, 5.952, 13.067], [2.307, 5.9, 5.676], [6.117, 7.909, 5.296], [5.306, 5.058, 10.914], [0.992, 3.598, 6.87], [4.219, 4.333, 9.969], [8.722, 7.001, 5.467], [9.904, 7.651, 11.592], [6.251, 1.048, 8.443], [8.091, 9.01, 7.75], [6.079, 5.349, 14.215], [3.432, 8.661, 8.322], [2.668, 0.529, 10.653], [9.437, 9.006, 14.904], [0.709, 1.144, 8.317], [9.29, 5.623, 9.417], [4.889, 4.062, 7.449], [7.605, 5.495, 14.583], [2.571, 5.163, 8.15], [4.986, 8.916, 5.921], [1.937, 7.331, 11.357], [1.66, 0.114, 9.386], [5.808, 0.602, 19.143], [0.806, 8.001, 5.429], [0.138, 6.085, 7.094], [6.625, 2.439, 6.298], [7.856, 2.601, 13.049], [7.261, 1.443, 10.752], [8.23, 4.321, 15.494], [8.431, 3.758, 10.526], [8.002, 6.9, 15.36], [3.541, 7.527, 11.201], [2.778, 10.134, 8.314], [0.786, 8.549, 11.46], [1.266, 2.675, 8.204], [3.678, 4.028, 8.516], [6.469, 0.862, 6.818], [4.51, 6.281, 11.611], [4.049, 10.44, 11.456], [4.296, 0.878, 12.705], [7.447, 4.266, 8.078], [7.717, 10.283, 6.762], [4.834, 8.659, 7.527], [3.55, 8.438, 5.234], [6.688, 0.276, 9.781], [1.484, 5.181, 6.924], [7.299, 7.582, 7.512], [10.513, 5.026, 11.715], [7.714, 9.586, 9.258], [10.598, 0.968, 14.28], [5.354, 0.035, 5.894], [3.87, 8.889, 12.005], [2.321, 7.546, 5.856], [1.311, 7.6, 16.009], [6.14, 2.688, 17.562], [4.461, 4.159, 23.259], [6.906, 7.653, 23.306], [5.968, 9.047, 17.294], [7.226, 5.901, 21.494], [8.343, 0.653, 21.774], [8.812, 5.989, 17.63], [4.505, 5.898, 21.298], [8.636, 0.689, 19.564], [11.098, 7.619, 19.385], [9.76, 9.401, 21.297], [8.343, 4.152, 21.78], [9.714, 7.654, 23.255], [4.46, 0.654, 23.249], [3.094, 7.65, 21.776], [6.901, 0.649, 23.299], [2.185, 4.078, 17.935], [2.887, 4.051, 15.967], [0.655, 0.752, 19.5], [9.905, 9.454, 19.173], [3.954, 7.694, 15.093], [9.708, 0.655, 23.251], [5.504, 0.798, 15.739], [1.998, 7.69, 17.951], [11.008, 5.901, 22.883], [8.589, 7.607, 19.638], [3.094, 4.152, 21.78], [5.759, 9.399, 22.878], [7.225, 2.403, 21.492], [1.98, 9.402, 21.496], [7.363, 4.208, 17.918], [2.034, 2.839, 13.777], [6.905, 4.148, 23.31], [0.663, 4.046, 19.371], [9.753, 2.406, 21.298], [5.757, 5.9, 22.886], [3.091, 0.653, 21.779], [4.504, 2.409, 21.3], [10.053, 5.842, 19.239], [8.346, 7.651, 21.78], [4.876, 2.436, 19.164], [1.975, 5.901, 21.489], [3.323, 0.483, 19.678], [0.272, 6.776, 13.844], [3.366, 7.698, 19.601], [9.954, 2.372, 19.179], [9.712, 4.159, 23.256], [4.507, 9.399, 21.294], [1.974, 2.402, 21.489], [6.133, 5.871, 17.414], [3.432, 5.995, 17.656], [3.4, 4.228, 19.589], [8.602, 4.18, 19.601], [2.069, 0.654, 18.1], [2.801, 10.068, 14.901], [11.007, 9.4, 22.885], [4.782, 5.935, 19.192], [1.656, 7.649, 23.306], [1.65, 0.653, 23.308], [5.756, 2.402, 22.885], [5.95, 7.635, 19.386], [1.655, 4.149, 23.306], [8.725, 2.593, 17.549], [4.464, 7.652, 23.248], [4.632, 9.499, 15.74], [11.005, 2.402, 22.883], [7.41, 7.612, 17.923], [6.154, 9.196, 14.276], [4.765, 9.371, 19.174], [7.23, 9.4, 21.486], [9.754, 5.903, 21.298], [3.346, 2.312, 17.895], [6.46, 0.885, 13.875], [8.331, 10.236, 13.06], [10.253, 6.337, 15.891], [9.798, 2.687, 15.628], [6.052, 3.781, 11.568], [2.11, 7.933, 14.305], [4.41, 5.681, 15.571], [0.468, 4.509, 15.133], [5.951, 4.263, 19.45], [0.891, 5.793, 17.62], [8.314, 0.921, 15.352], [0.841, 2.316, 17.382], [0.91, 9.496, 17.773], [7.223, 0.675, 17.413], [3.432, 9.456, 17.559], [8.567, 9.264, 17.675], [1.218, 9.427, 12.718], [2.057, 0.831, 13.647], [7.854, 8.344, 13.876]]}, "run_times": ["melt and quench of 2 cells with the learned potential PET-MAD, 64 runs (164 atoms): 2,066 to 5,312 s each on 4 vCPUs (AMD EPYC, Intel Xeon).", "r²SCAN relaxation, 128 runs (164 atoms): 88 to 698 s each on 16 vCPUs (AMD EPYC, Intel Xeon).", "HSE06 single point, 4 runs (164 atoms): 453 to 908 s each on 16 vCPUs (AMD EPYC, Intel Xeon)."]}